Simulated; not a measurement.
{"formula": "AgRhF4", "space_group": "C2/c", "property": "electric field gradients and quadrupole couplings", "method": {"name": "r²SCAN", "program": "dft", "known_error": "In our tests on 74 crystals, 83 quadrupole couplings of various elements lay typically 10% from the measured ones, and within 25% four times in five, though small ones can be far off."}, "notes": ["The gradients are for atoms at rest. Vzz is the tensor's principal value of largest size. A site's number counts its element's sites in the structure's order.", "The remaining notes are on the crystal's structure and ground state.", "r²SCAN puts Cu's and Ag's filled d levels too high, so such a compound's gap is typically 1 to 2 eV too narrow, and can close."], "caution": "Some of these results are doubtful; see the notes after them.", "values": {"sites": {"Ag": {"Vzz_1e21_V_per_m2": -7.22, "asymmetry": 0.99}, "Rh": {"Vzz_1e21_V_per_m2": 5.04, "asymmetry": 0.55}, "F1": {"Vzz_1e21_V_per_m2": 18.3, "asymmetry": 0.23}, "F2": {"Vzz_1e21_V_per_m2": -13.8, "asymmetry": 0.47}}}, "structure": {"cell": {"a": 7.346, "b": 11.156, "c": 5.335, "beta": 127.99}, "sites": [["Ag", "4e", 0, 0.1803, 0.25], ["Rh", "4e", 0, 0.5668, 0.25], ["F", "8f", 0.1803, 0.3126, 0.7269], ["F", "8f", 0.1916, 0.4417, 0.2253]], "relaxed_in": "r²SCAN", "starting_structure": "a calculated one from the Alexandria database"}, "ground_state": {"method": "r²SCAN", "program": "dft", "energy_above_hull_meV_per_atom": 48, "magnetic_order": "none"}, "notes_on_the_results": {"notes": ["By Löwdin's projections, Ag's d orbitals hold 9.92 electrons, and dxy + dx²−y² − (dxz + dyz)/2 − dz² is +0.03, with z along the axis of Vzz. These counts move charge from anions to cations, so they compare only between sites with like neighbours, and to about 0.03 electron. A positive imbalance makes Vzz more positive, but uneven p orbitals, which aren't counted, often outweigh it.", "Where the asymmetry is near 1, Vzz's sign and axis say little.", "The remaining notes are on the crystal's structure and ground state.", "Another structure of this formula, one built by analogy with a form of LiCoF₄, in space group P2_1/c, lies 43 meV per atom below the crystal."]}, "run_times": {"this_property": ["r²SCAN single point with electric field gradients (12 atoms, 224 k-points): 18 s on 4 vCPUs (AMD EPYC).", "r²SCAN single point (12 atoms, 224 k-points): 27 s on 4 vCPUs (AMD EPYC).", "Together these used 3.0 vCPU-minutes."]}}